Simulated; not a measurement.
{"formula": "SiC", "crystal": "3C-SiC", "space_group": "F-43m", "property": "how much a point defect lowers the lattice thermal conductivity", "of": {"defect": "Au on C's site", "site": "4c (0.25, 0.25, 0.25)", "charge": 2, "unpaired_electrons": 1, "guest's_distance_from_that_site_in_r²SCAN_Å": 0.23, "masses_amu": {"Au": 197.0, "C": 12.0}, "1e20_per_cm3_as_percent_of_the_atoms": 0.1}, "series": ["Defects on C's site in 3C-SiC, at a charge of +2, as scatterers of heat", "Au on C's site in 3C-SiC, at each charge, as a scatterer of heat", "Au on C's site in different crystals, at a charge of +2, as a scatterer of heat"], "method": {"programs": "VASP 6.6.1 for the forces, phono3py 4.13 for three-phonon scattering and the Boltzmann equation, FourPhonon 1.3 for four-phonon scattering, and our own scripts for the sum over the three lowest branches, isotope scattering (by Tamura's formula), relaxations, force constants and T-matrix", "steps": ["The defect's spin and starting structure were taken from a separate search of ours in VASP, among several structures. By that search's energies in r²SCAN, set against HSE06's band edges, this is its stable charge for Fermi levels from 1.35 to 1.76 eV above the valence-band top, in a gap of 2.23 eV.", "It was relaxed in r²SCAN in supercells of 64 and 216 sites, and from r²SCAN's structure in HSE06 and in PBEsol in 64, each at that method's own lattice constants, in a uniform background charge, with its spin held. Since one k-point can distort a defect in the small supercell, r²SCAN relaxed it there with 4 symmetric ones, and the force that one alone then leaves was taken out of the other two methods' relaxations. Its distances and stretching constants are given for the large supercell in r²SCAN, and for the small one in the other two. ", "In each of those, force constants were calculated for the guest and its first neighbours, and for any far-moved or spin-bearing atoms and their neighbours, by moves of ±0.02 Å, with symmetry used for equivalent atoms. HSE06 and PBEsol take the change from the small supercell to the large one from r²SCAN. Further out, to about 8 Å, the change in the force constants comes from the defect's strain and the pure crystal's third-order constants.", "Each phonon's rate of scattering is the T-matrix's, which holds to all orders for one defect in an endless crystal (after Mingo and others, 2010). It's averaged over the defect's orientations, multiplied by the concentration, and added to the phonon's other rates. A rate that is given for a frequency is a weighted mean over the phonons within about 12% of it, each scaled to it as the fourth power (or within about 20% and as the square, for the pure crystal's). So near a sharp resonance it can be far from the rate at that very frequency. Mass and bonds interfere, so their separate parts don't add up to the whole. A resonance here is a frequency at which one scattering channel's phase shift rises through an odd multiple of π/2, where that channel scatters as strongly as it can. It may be sharp or very broad, and is counted only if the shift goes on by at least 0.1π before it falls back. The shifts are found with the crystal's spectrum smoothed over about 0.2% of its highest frequency, so a resonance that needs a sharper feature of that spectrum, such as a flat band's edge, isn't counted. In 200 tests on coarser grids of frequencies and wavevectors, 96% gave the same result within 3%. In the others the lowest resonance moved by up to 60%, or was found on only one grid.", "The pure crystal was relaxed in each method, at 0 K and with no thermal expansion. HSE06's was relaxed in r²SCAN with the hybrid's change in the forces and stress added, as found in a supercell of 64 atoms.", "Its harmonic force constants come from moving each atom by ±0.02 Å, in r²SCAN in a supercell of 216 atoms. HSE06's and PBEsol's are those, plus the method's own difference from r²SCAN in 64 atoms. Each supercell has one k-point, away from Γ, and a cutoff of 420 eV. The dipoles' long-range part has VASP's Born charges in PBEsol, and the electronic permittivity in r²SCAN from our DFT code. It's multiplied by 1.02 in HSE06 and 0.92 in PBEsol, as fitted to their distant force constants.", "Its third- and fourth-order constants were fitted to the forces in small, randomly shaken supercells, in r²SCAN and in PBEsol. HSE06 has no fit of its own. It takes r²SCAN's, with the third order multiplied by 1.02, the ratio of the two methods' cubic forces in one shaken supercell.", "The conductivity is the lattice's alone, with three-phonon, four-phonon and natural isotope scattering, and is a mean over directions unless one is named. Relaxation times were summed over a mesh of 29,791 wavevectors, except in the three lowest branches, which our own script summed over 6,000 distinct ones that crowd towards Γ. There the three- and four-phonon rates are interpolated, with the three-phonon ones near Γ calculated on meshes two and four times as fine. For longer waves than were calculated, both are taken to fall as the square of the frequency. What the full solution of the Boltzmann equation adds to the relaxation times' result was taken from a mesh of 9,261 wavevectors, and the tunnelling between branches was added."], "known_error": "This method missed our pass mark against measurements at 300 K. For 11 impurities that give few free carriers, r²SCAN's added thermal resistivity is typically off by a factor of 1.6, either way, where the mark was 1.5. The worst three are off by 2.5 to 3, and the conductivity itself typically by 22%. Of 21 pairs of their samples that differ clearly, 15 are in the right order. A twelfth impurity gave no result. It's much worse for dopants that give free carriers. For five in Si, 3C-SiC and GaN, the measured added resistivity is typically four times r²SCAN's, and can be far more, probably because the carriers' own scattering is left out. So these values aren't those of a crystal with that many free carriers. The change in the force constants is cut off beyond the nearest atoms, in every method alike. Against r²SCAN's own forces for a frozen sound wave, on ten dopants, that put the bonds' part of the scattering off by about 10% in the middle of the acoustic band, and by a typical factor of 1.5 (2.7 at worst) at the lowest frequencies tested, either way. Against published calculations of 12 defects, r²SCAN's added resistivity is within 40% for nine. For three shallow dopants it's about two to four times smaller than theirs, which we haven't explained."}, "results": {"r²SCAN": {"mean_conductivity_at_300_K_without_free_carriers_W_per_m_K": {"pure": 477, "1e17 per cm³": 468, "1e18 per cm³": 439, "1e19 per cm³": 326, "1e20 per cm³": 123, "1e21 per cm³": 25.5}, "defects_per_cm3_that_lower_it_by": {"a tenth": 1.5e+18, "half": 2.7e+19}, "with_1e20_defects_per_cm3": {"fall_at_300_K_percent": 74, "added_thermal_resistivity_at_300_K_m_K_per_kW": 6.0, "conductivity_at_300_K_with_part_of_the_scattering_W_per_m_K": {"the change of mass alone": 145, "the change of the bonds alone": 197}, "other_conductivities_W_per_m_K": {"at 200 K": {"pure": 921, "with_defects": 142}, "at 400 K": {"pure": 317, "with_defects": 108}, "at 600 K": {"pure": 190, "with_defects": 85.3}, "with boundaries that limit free paths to 20 nm, at 300 K": {"pure": 37.9, "with_defects": 28.3}, "with boundaries that limit free paths to 100 nm, at 300 K": {"pure": 115, "with_defects": 59.2}, "with boundaries that limit free paths to 1000 nm, at 300 K": {"pure": 282, "with_defects": 91.0}}, "below_which_half_of_the_heat_is_carried_by_relaxation_times_at_300_K": {"frequency_THz": {"pure": 5.7}, "free_path_nm": {"pure": 470}}, "mean_scattering_rates_of_phonons_at_300_K_per_ns": {"2 THz": {"by_the_defects": 19, "by_their_mass_alone": 4.8, "by_their_bonds_alone": 0.47, "in_the_pure_crystal": 1.9}, "3 THz": {"by_the_defects": 130, "by_their_mass_alone": 68, "by_their_bonds_alone": 160, "in_the_pure_crystal": 9.2}, "4 THz": {"by_the_defects": 28, "by_their_mass_alone": 880, "by_their_bonds_alone": 10, "in_the_pure_crystal": 8.1}, "6 THz": {"by_the_defects": 53, "by_their_mass_alone": 130, "by_their_bonds_alone": 220, "in_the_pure_crystal": 25}, "8 THz": {"by_the_defects": 150, "by_their_mass_alone": 65, "by_their_bonds_alone": 160, "in_the_pure_crystal": 28}, "12 THz": {"by_the_defects": 130, "by_their_mass_alone": 79, "by_their_bonds_alone": 120, "in_the_pure_crystal": 100}}}, "lowest_resonance": {"frequency_THz": 1.5}, "the_guest's_neighbours": [{"to": "4 Si", "distance_Å": 2.3, "stretching_constant_eV_per_Å2": 11.0}], "C's_neighbours_in_the_pure_crystal": [{"to": "4 Si", "distance_Å": 1.89, "stretching_constant_eV_per_Å2": 10.0}], "principal_stiffnesses_against_moving_that_atom_alone_eV_per_Å2": {"Au": [15.9, 15.9, 20.6], "C in the pure crystal": [25.4, 25.4, 25.4]}}, "HSE06": {"no_result": "In r²SCAN the defect relaxed to different structures in the two supercells, with an atom 0.25 Å apart, so the small supercell's force constants in HSE06 can't be corrected for its size."}, "PBEsol": {"no_result": "In r²SCAN the defect relaxed to different structures in the two supercells, with an atom 0.25 Å apart, so the small supercell's force constants in PBEsol can't be corrected for its size."}}, "agreement": "Fewer than two methods gave a result, so there's nothing to compare.", "structure": {"host": {"cell_in_Å": {"r²SCAN": {"a": 4.354}, "HSE06": {"a": 4.344}, "PBEsol": {"a": 4.358}}, "sites_in_r²SCAN": [["Si", "4a", 0.0, 0.0, 0.0], ["C", "4c", 0.25, 0.25, 0.25]], "starting_structure": "a measured one from the Crystallography Open Database"}, "the_guest's_place_in_r²SCAN_as_fractions_of_the_cell": [0.279, 0.279, 0.221], "nearby_atoms_in_r²SCAN_in_Å_from_the_guest_with_x_along_a_and_y_in_the_plane_of_a_and_b": [["Au", 0.0, 0.0, 0.0], ["Si", -1.42, -1.42, -1.12], ["Si", 1.12, -1.42, 1.42], ["Si", -1.42, 1.12, 1.42], ["Si", 1.33, 1.33, -1.33], ["C", 2.11, 2.11, 0.16], ["C", -0.16, 2.11, -2.11], ["C", 2.11, -0.16, -2.11], ["C", -2.33, -0.13, -2.07], ["C", 2.07, -0.13, 2.33], ["C", 2.07, -2.33, 0.13], ["C", -0.13, -2.33, -2.07], ["C", -2.33, 2.07, 0.13], ["C", -0.13, 2.07, 2.33], ["C", -2.35, -2.35, 0.14], ["C", -0.14, -2.35, 2.35], ["C", -2.35, -0.14, 2.35]]}, "notes": {"on all the methods": ["These values are for this defect alone, spread at random, with no clusters or precipitates. The higher concentrations may be far more than the crystal can dissolve.", "A charged defect comes with free carriers or with other defects that balance its charge, and their own scattering is left out, as is any heat that carriers conduct. For a shallow dopant, the free carriers can scatter more than the dopant does.", "The charge's pull on the ions is included only within the supercell. In 16 tests in r²SCAN, carrying it on to 11 Å by Coulomb's law typically raised the added resistivity by about 10% (from −4 to +21%), so it's probably a little low here, unless other charges screen that pull. The rates at the lowest frequencies typically rose by half, and at most nearly threefold, while some others fell. In 56 more tests it moved the lowest resonance by over 10% in about a tenth, and at most by a factor of two.", "Scattering by the defect's spin, or by its hopping between equivalent distortions, is left out.", "Spin–orbit coupling is left out.", "In r²SCAN, the added resistivity at 1e20 per cm³ changes by 8.5% without the finest mesh of wavevectors, by relaxation times.", "The pure crystal's own force constants and scattering rates were calculated once beforehand, in 93 core-hours, which the runs below leave out.", "VASP prints its BRMIX warning once in a charged cell's first, rough run, since that starts from neutral atoms' density. That one is harmless."], "on r²SCAN": ["So only the large supercell's force constants are used."]}, "run_times": ["r²SCAN relaxation in VASP, 4 runs (64 to 216 atoms): 659 to 2,204 s each on 32 vCPUs (AMD EPYC, Intel Xeon).", "r²SCAN relaxation in VASP (64 atoms): 54 s on 16 vCPUs (Intel Xeon).", "r²SCAN force constants in VASP (64 atoms): 1,305 s on 16 vCPUs (Intel Xeon).", "the change in the force constants, and the supercell's stability, 4 runs: 1 to 2 s each on 4 vCPUs (AMD EPYC, Intel Xeon).", "r²SCAN force constants in VASP, 4 runs (216 atoms): 2,004 to 4,337 s each on 32 vCPUs (AMD EPYC).", "the T-matrix, and the Boltzmann equation in phono3py: 438 s on 16 vCPUs (Intel Xeon).", "the scattering's phase shifts, for any resonances: 80 s on 16 vCPUs (Intel Xeon).", "HSE06 relaxation in VASP (64 atoms): 643 s on 16 vCPUs (AMD EPYC).", "HSE06 single point, with the orbitals' phases, in VASP (64 atoms): 185 s on 16 vCPUs (AMD EPYC).", "HSE06 force constants in VASP, 2 runs (64 atoms): 1,461 to 1,551 s each on 16 vCPUs (AMD EPYC).", "PBEsol relaxation in VASP (64 atoms): 151 s on 16 vCPUs (Intel Xeon).", "PBEsol force constants in VASP (64 atoms): 459 s on 16 vCPUs (AMD EPYC)."]}